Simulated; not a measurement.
{"material": "amorphous SiO₂/largely crystalline HfO₂ with an oxide layer of 75% Ag and 25% Mo", "family": "dipole layers between amorphous silica and largely crystalline hafnia", "design": {"dopant": "Mo", "codopant": "Ag", "share": 75}, "added_cations_1e14_per_cm2": {"Ag": 5.44, "Mo": 1.81}, "method": "Learned potentials made this structure. NEP89 quenched the two films, and PET-MAD relaxed them, and then, with every mass set to 25 u, melted the middle of the stack at 5000 K, held it at 3200 K for 4.5 ps, cooled it to 1400 K in 9 ps and then to 100 K, and relaxed it. r²SCAN in our DFT code at 500 eV (PAW, Γ point, dipole correction) then relaxed it for up to 12 steps, towards 0.12 eV/Å. Atoms tagged 0 stayed where the potentials put them, and those tagged 2 moved as one body. The undoped stacks' and crystalline oxides' values were calculated beforehand in our DFT code, with the same PAW files. A threshold shift is the vacuum step of a blank, which is the same stack with a layer of HfO₂, less this stack's.", "check_against_measurements": {"summary": "This method missed its check against measured shifts twice. At first, against the stack with no layer, only three of La, Al, Y, Mg and Sc had the right sign, where four were asked. The blank was brought in after that, and Ti, Ta, Sr and three lanthanides were tried, the last with Y standing in for them in the melt. Differences between layers were then 0.32 V off (root mean square), where 0.25 was allowed and predicting no change gives 0.44. Against the blank, ten of the 11 shifts were too negative, and two of the three measured as positive weren't reproduced. The most negative shift was about twice the largest reported for it, and for the four new elements with negative measured shifts, differences were no better than predicting none. So the check supports a large change's direction, and not its size. Most measured doses are unknown, and two values are inferred from abstracts. The other elements, and the gap, thickness and energy, are unchecked.", "properties": {"threshold shift": {"bar": "missed, with differences between layers 0.32 V off, where 0.25 was allowed and predicting no change gives 0.44, and two of three measured positive shifts not reproduced", "least_change_taken_as_resolved": "0.75 V"}}}, "limits": "There is no silicon channel, gate metal or fixed charge, and the layer was put at the interface by hand. The potentials have no explicit long-range electrostatics. PET-MAD's energies favour large dipoles more than r²SCAN's do, so it probably exaggerates differences between layers. The slab's free faces can set its gap. The melt's height is fixed by an assumed volume for each oxide, which the added thickness mostly repeats.", "zero_of_the_shifts": "The blank only adds HfO₂ to HfO₂, which should shift nothing, yet its vacuum step lies 0.26 ± 0.05 V from that of the stack with no layer, for an unknown cause. So the zero of these shifts is unsure by about that much, and those from the blank were mostly more negative than the measured ones.", "cells": 124, "threshold_shift_V": {"mean": -0.892, "standard_error": 0.084}, "added_thickness_angstrom": {"mean": 2.558, "standard_error": 0.03}, "slab_gap_r2SCAN_plus_HSE06_opening_eV": {"mean": 2.754, "standard_error": 0.057}, "energy_per_cation_from_crystalline_oxide_eV": {"mean": -0.112, "standard_error": 0.039}, "single_cells_shifts_V": [0.19, -0.45, -1.08, -0.79, -1.89, -0.56, -1.74, -0.99, -1.76, -0.24, -1.55, -0.58, 0.01, -0.55, -1.34, -1.88, -0.1, 1.94, -1.45, -0.82, -0.38, -1.58, -1.38, -1.24, -1.53, -1.41, 0.76, 0.28, -2.04, -1.48, -1.49, 0.34, -1.55, 0.55, -1.39, -0.84, -0.7, -1.19, 0.51, -2.13, -1.62, -1.26, -2.41, 1.02, 0.32, -1.8, -0.76, -0.98, 0.64, 0.25, -0.38, 0.59, -0.97, -0.92, -0.26, -0.78, -1.73, -3.01, -2.37, -0.09, -1.82, -2.62, -0.93, -2.85, -1.8, -0.12, -0.96, -0.44, -0.48, -0.5, -0.25, -1.7, -1.2, -0.16, -1.23, -2.09, 0.02, -0.16, -1.12, -0.95, 0.14, -1.2, 0.59, -2.66, -1.88, -1.14, -1.11, -0.89, -1.2, -0.35, -3.13, -0.03, -0.85, -0.93, -0.02, -1.48, -1.01, -0.05, -0.54, -0.39, 0.41, -0.54, -0.99, -1.82, -0.65, -1.16, -0.91, -0.8, -1.07, -0.98, 1.23, -0.86, -0.81, -2.16, -0.6, -0.32, -0.77, -0.28, 0.48, -3.8, -1.83, -0.81, -1.55, -0.53], "report": "Means over 124 cells, each ± its standard error. Learned potentials melted, quenched and relaxed them, and r²SCAN relaxed their middles further.\nLeft out: 4 because an atom of the melt reached an outer face.\nThreshold shift from the blank: −0.89 ± 0.08 V. Single cells scatter by 0.93 V, with quartiles of −1.48, −0.91 and −0.31 V.\nThat is a dipole of −0.33 ± 0.03 D for each added cation, counted positive where the hafnia's side is positive.\nFrom the stack with no layer, the shift would be −0.62 ± 0.09 V. The check against measurements didn't settle which zero is better.\nFormal ionic charges on the same atoms, with no electronic screening, would give −1.29 ± 0.31 V from the blank.\nIn 4 of the cells, HSE06 at fixed atoms moves the shift by −0.01 ± 0.02 V. That isn't included.\nNo measured shift was compared for Ag.\nNo measured shift was compared for Mo.\nAg: effective coordination number 3.0, with Ag–O bonds of 2.29 Å. Of its oxygens, 41% also bind Si and 53% Hf. Its depths have a standard deviation of 2.1 Å.\nMo: effective coordination number 4.1, with Mo–O bonds of 1.80 Å. Of its oxygens, 15% also bind Si and 55% Hf. Its depths have a standard deviation of 1.2 Å.\nAgainst the stack with no layer, Si–O–Si bridges change by +0.8 ± 0.2 a cell, and oxygens on just one Si by −1.4 ± 0.4. Against the blank, whose HfO₂ itself opens about two bridges, they change by +2.8 ± 0.2 and −5.5 ± 0.4.\nThickness added to the stack with no layer: +2.56 ± 0.03 Å. The melt was held 2.54 Å taller, by an assumed 35.0 Å³ for each added cation with its oxygen, so this thickness mostly repeats an input.\nGap of the whole slab: 2.75 ± 0.06 eV, against 5.10 in the blank. It is r²SCAN's mean of 1.72 eV, plus the 1.03 eV that HSE06 adds in 4 of the cells.\nIn r²SCAN the highest filled state lies 48% on Ag, 48% on O, with 8% in the two unmelted outer layers. In r²SCAN the lowest empty state lies 40% on Mo, 37% on O, 18% on Ag, with 2% in the two unmelted outer layers. A state's shares are as our DFT code divides it among the atoms, and another division would give other shares.\nEnergy to take in a cation from Ag₂O (space group 224, relaxed in r²SCAN in VASP) and MoO₃ (space group 52, relaxed in r²SCAN in VASP): −0.11 ± 0.04 eV. It includes what the fast quench leaves in the glass.\nr²SCAN's root mean square force on the melted atoms was 0.23 eV/Å before it relaxed them. The largest force left in a cell has a median of 0.11 eV/Å, and is at most 2.27.", "run_times": ["melt and quench of 2 cells with the learned potential PET-MAD, 64 runs (161 atoms): 1,907 to 6,423 s each on 4 vCPUs (AMD EPYC, Intel Xeon).", "r²SCAN relaxation in our DFT code, 124 runs (161 atoms): 119 to 1,151 s each on 16 vCPUs (AMD EPYC, Intel Xeon).", "HSE06 single point in our DFT code, 4 runs (161 atoms): 482 to 932 s each on 16 vCPUs (AMD EPYC, Intel Xeon)."]}